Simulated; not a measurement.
{"formula": "Cs2NaLaBr6", "space_group": "Fm-3m", "property": "electric field gradients and quadrupole couplings", "method": {"name": "r²SCAN+rVV10", "program": "dft", "known_error": "In our tests on 74 crystals, 83 quadrupole couplings of various elements lay typically 10% from the measured ones, and within 25% four times in five, though small ones can be far off."}, "notes": ["The gradients are for atoms at rest. Vzz is the tensor's principal value of largest size. A coupling is the size of eQVzz/h, for the isotope's tabulated quadrupole moment Q (Stone, IAEA, INDC(NDS)-0833, 2021).", "The remaining notes are on the crystal's structure and ground state.", "The gap of a halide in r²SCAN+rVV10 is typically 25 to 35% too narrow, by our tests."], "values": {"sites": {"Cs": {"Vzz_1e21_V_per_m2": 0.0}, "Na": {"Vzz_1e21_V_per_m2": 0.0}, "La": {"Vzz_1e21_V_per_m2": 0.0}, "Br": {"Vzz_1e21_V_per_m2": 3.81, "asymmetry": 0.0, "Vzz_axis": "along ⟨100⟩ (along its bonds to La and Na)", "isotope": "79Br", "quadrupole_coupling_size_MHz": 28.4, "highest_NQR_line_MHz": 14.2}}}, "structure": {"cell": {"a": 11.466}, "sites": [["Cs", "8c", 0.25, 0.25, 0.25], ["Na", "4a", 0, 0, 0], ["La", "4b", 0.5, 0.5, 0.5], ["Br", "24e", 0.2471, 0, 0]], "relaxed_in": "r²SCAN+rVV10", "starting_structure": "a calculated one from the Materials Project"}, "ground_state": {"method": "r²SCAN+rVV10", "program": "dft", "energy_above_hull_meV_per_atom": 24, "magnetic_order": "none"}, "notes_on_the_results": {"notes": ["Among the atoms of Br, Vzz lies along 3 different directions.", "By Löwdin's projections, Br's p orbital along the axis of Vzz holds 1.79 electrons, and the two across it 1.85 each on average. These counts move charge from anions to cations, so they compare only between sites with like neighbours, and to about 0.03 electron. In our tests an imbalance of under 0.2 electron followed the gradient poorly."]}, "run_times": {"this_property": ["r²SCAN+rVV10 single point with electric field gradients (10 atoms, 5×5×5 k-mesh): 14 s on 4 vCPUs (AMD EPYC).", "r²SCAN+rVV10 single point (10 atoms, 5×5×5 k-mesh): 17 s on 4 vCPUs (AMD EPYC).", "Together these used 2.1 vCPU-minutes."]}}